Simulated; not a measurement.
{"formula": "C10H8CoN2O6V2", "space_group": "P-1", "property": "orbital make-up of the electronic states", "method": {"name": "r²SCAN+rVV10, with Löwdin's projections of the states", "program": "our DFT code", "known_error": "In our tests on 61 crystals, our DFT code and VASP agreed within 0.05 eV on a centre and 1 point on a share nine times in ten, but another choice of orbitals often changes a share by 10 to 60% of itself, and typically moves a centre by 0.1 eV, or by 0.3 for an early metal's d and 0.7 for a metal's p."}, "notes": ["Our DFT code projects the states on free atoms' orbitals, made orthogonal by Löwdin's method, and our own script averages over energy, so counts and shares are approximate.", "A shell's centre is the mean energy of the middle 80% of its filled states, over all its element's atoms, and its marks are the means around their 10% and 90% points. Its count includes its share of the bonds, so a formally empty shell has one too.", "What a shell has below the lowest energy that is counted, as in the 2s bands of N, O and F, is left out, so its count can be short.", "Energies are from the valence-band top, and states are counted down to −12 eV. A shell may have gaps between its marks, so its centre is a mean and needn't be a level. Weight in a distant band can pull a mark far out, and the centre too.", "The shares of the highest filled and the lowest empty state are means over any states that are degenerate with them. Those within 0.3 eV can differ, since a flatter band nearby can outweigh that state.", "The rest of the states lies in shells that aren't named, such as most elements' outer s, or in no orbital, as between the atoms. Most metals' empty p shells aren't projected on, so their neighbours' counts and shares take in part of that weight.", "The remaining notes are on the crystal's structure and ground state.", "Without a U, the gap in r²SCAN+rVV10 of a compound with moments on an open d shell can be several times too narrow.", "r²SCAN+rVV10 can choose the wrong magnetic order, or give one to a crystal that really has none."], "values": {"filled_shells": {"N 2p": {"electrons_per_atom": 3.4, "centre_eV": -5.02, "lower_mark_eV": -9.2, "upper_mark_eV": -2.1}, "H 1s": {"electrons_per_atom": 0.7, "centre_eV": -6.51, "lower_mark_eV": -10.0, "upper_mark_eV": -3.9}, "Co 3d": {"electrons_per_atom": 7.2, "centre_eV": -2.09, "lower_mark_eV": -5.4, "upper_mark_eV": -0.1}, "V 3d": {"electrons_per_atom": 3.0, "centre_eV": -4.71, "lower_mark_eV": -5.9, "upper_mark_eV": -2.6}, "C 2p": {"electrons_per_atom": 2.6, "centre_eV": -5.44, "lower_mark_eV": -9.3, "upper_mark_eV": -2.0}, "O 2p": {"electrons_per_atom": 4.8, "centre_eV": -3.87, "lower_mark_eV": -5.7, "upper_mark_eV": -2.0}}, "shares_within_0.3_eV_of_the_valence_band_top_percent": {"Co 3d": 75, "O 2p": 9, "V 3d": 6, "N 2p": 4, "C 2p": 3, "the rest": 3}, "shares_within_0.3_eV_of_the_conduction_band_bottom_percent": {"V 3d": 47, "Co 3d": 32, "O 2p": 13, "C 2p": 4, "N 2p": 1, "the rest": 4}, "shares_of_the_highest_filled_state_percent": {"Co 3d": 78, "O 2p": 12, "V 3d": 5, "N 2p": 2, "C 2p": 1, "the rest": 2}, "shares_of_the_lowest_empty_state_percent": {"V 3d": 50, "Co 3d": 31, "O 2p": 14, "C 2p": 2, "N 2p": 1, "the rest": 3}}, "structure": {"cell": {"a": 8.015, "b": 8.467, "c": 9.915, "alpha": 87.03, "beta": 77.16, "gamma": 75.8}, "sites": [["N", "2i", 0.0154, 0.3492, 0.2532], ["N", "2i", 0.3378, 0.6626, 0.3621], ["H", "2i", 0.022, 0.1118, 0.2117], ["H", "2i", 0.028, 0.5865, 0.2751], ["H", "2i", 0.2266, 0.9024, 0.3224], ["H", "2i", 0.2513, 0.0913, 0.9944], ["H", "2i", 0.2563, 0.5883, 0.0632], ["H", "2i", 0.3074, 0.586, 0.83], ["H", "2i", 0.4437, 0.9141, 0.1017], ["H", "2i", 0.4672, 0.4249, 0.3856], ["Co", "2i", 0.1644, 0.6596, 0.5509], ["V", "2i", 0.2287, 0.2246, 0.5292], ["V", "2i", 0.3772, 0.9095, 0.7028], ["C", "2i", 0.0791, 0.2139, 0.1752], ["C", "2i", 0.0804, 0.479, 0.2104], ["C", "2i", 0.208, 0.2028, 0.0549], ["C", "2i", 0.2083, 0.4793, 0.0912], ["C", "2i", 0.2763, 0.3381, 0.011], ["C", "2i", 0.3319, 0.7972, 0.2836], ["C", "2i", 0.4082, 0.4748, 0.8021], ["C", "2i", 0.412, 0.3355, 0.8836], ["C", "2i", 0.4537, 0.803, 0.1614], ["C", "2i", 0.4663, 0.5301, 0.319], ["O", "2i", 0.0356, 0.1992, 0.5119], ["O", "2i", 0.2134, 0.423, 0.5452], ["O", "2i", 0.2697, 0.8004, 0.6331], ["O", "2i", 0.2834, 0.1224, 0.6799], ["O", "2i", 0.3582, 0.868, 0.8652], ["O", "2i", 0.3929, 0.1416, 0.3833]], "relaxed_in": "r²SCAN+rVV10", "starting_structure": "a measured one from the Crystallography Open Database"}, "ground_state": {"method": "r²SCAN+rVV10", "program": "our DFT code", "energy_above_hull_meV_per_atom": 177, "magnetic_order": "antiferromagnetic"}, "run_times": {"this_property": ["Our DFT code, r²SCAN+rVV10 single point with density of states (58 atoms, 36 k-points, 336-point k-mesh for the density of states, spin-polarised): 15 min on 16 vCPUs (AMD EPYC)."]}}